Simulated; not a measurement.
{"formula": "AgMg(SO4)2", "space_group": "P-1", "property": "orbital make-up of the electronic states", "method": {"name": "r²SCAN, with Löwdin's projections of the states", "program": "our DFT code", "known_error": "In our tests on 61 crystals, our DFT code and VASP agreed within 0.05 eV on a centre and 1 point on a share nine times in ten, but another choice of orbitals often changes a share by 10 to 60% of itself, and typically moves a centre by 0.1 eV, or by 0.3 for an early metal's d and 0.7 for a metal's p."}, "notes": ["Our DFT code projects the states on free atoms' orbitals, made orthogonal by Löwdin's method, and our own script averages over energy, so counts and shares are approximate.", "A shell's centre is the mean energy of the middle 80% of its filled states, over all its element's atoms, and its marks are the means around their 10% and 90% points. Its count includes its share of the bonds, so a formally empty shell has one too.", "What a shell has below the lowest energy that is counted, as in the 2s bands of N, O and F, is left out, so its count can be short.", "Energies are from the valence-band top, and states are counted down to −12 eV. A shell may have gaps between its marks, so its centre is a mean and needn't be a level. Weight in a distant band can pull a mark far out, and the centre too.", "The shares of the highest filled and the lowest empty state are means over any states that are degenerate with them. Those within 0.3 eV can differ, since a flatter band nearby can outweigh that state.", "The rest of the states lies in shells that aren't named, such as most elements' outer s, or in no orbital, as between the atoms. Most metals' empty p shells aren't projected on, so their neighbours' counts and shares take in part of that weight.", "The remaining notes are on the crystal's structure and ground state.", "r²SCAN can choose the wrong magnetic order, or give one to a crystal that really has none."], "caution": "The crystal's structure or ground state is in some doubt; see the notes after the results.", "structure": {"cell": {"a": 4.809, "b": 4.98, "c": 7.31, "alpha": 77.04, "beta": 72.36, "gamma": 61.81}, "sites": [["Ag", "1a", 0, 0, 0], ["Mg", "1h", 0.5, 0.5, 0.5], ["S", "2i", 0.2398, 0.2115, 0.2541], ["O", "2i", 0.0587, 0.5428, 0.6529], ["O", "2i", 0.2304, 0.2321, 0.0492], ["O", "2i", 0.2803, 0.9076, 0.3477], ["O", "2i", 0.4781, 0.7338, 0.7488]], "relaxed_in": "r²SCAN", "starting_structure": "a calculated one from the Alexandria database"}, "values": {"filled_shells": {"Ag 4d": {"electrons_per_atom": 9.5, "centre_eV": -2.92, "lower_mark_eV": -4.8, "upper_mark_eV": -1.6}, "S 3p": {"electrons_per_atom": 1.2, "centre_eV": -6.71, "lower_mark_eV": -7.5, "upper_mark_eV": -3.9}, "O 2p": {"electrons_per_atom": 4.9, "centre_eV": -3.49, "lower_mark_eV": -7.5, "upper_mark_eV": -0.8}}, "shares_within_0.3_eV_of_the_valence_band_top_percent": {"O 2p": 93, "Ag 4d": 6, "the rest": 1}, "shares_within_0.3_eV_of_the_conduction_band_bottom_percent": {"O 2p": 52, "Ag 4d": 41, "S 3p": 1, "the rest": 7}, "shares_of_the_highest_filled_state_percent": {"O 2p": 93, "Ag 4d": 6, "the rest": 1}, "shares_of_the_lowest_empty_state_percent": {"O 2p": 49, "Ag 4d": 42, "S 3p": 1, "the rest": 7}}, "ground_state": {"method": "r²SCAN", "program": "our DFT code", "energy_above_hull_meV_per_atom": 65, "magnetic_order": "antiferromagnetic"}, "notes_on_the_results": {"notes": ["The remaining notes are on the crystal's structure and ground state.", "The crystal's relaxation began in space group R-3 with 12 atoms in the primitive cell, and didn't keep that symmetry.", "The crystal lies 65 meV per atom above another structure of this formula, one built by analogy with a form of CuMgS₂O₈, in space group P2_1/c.", "Without a U, the gap in r²SCAN of a compound with moments on an open d shell can be several times too narrow."]}, "run_times": {"this_property": ["Our DFT code, r²SCAN single point with density of states (24 atoms, 120 k-points, 616-point k-mesh for the density of states, spin-polarised): 54 s on 16 vCPUs (AMD EPYC)."]}}